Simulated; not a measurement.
{"formula": "MgPtAl3", "space_group": "P2_1/m", "property": "electric field gradients and quadrupole couplings", "method": {"name": "r²SCAN", "program": "dft", "known_error": "These runs use's own PAW data, which differ from the ground state's."}, "notes": ["The gradients are for atoms at rest. Vzz is the tensor's principal value of largest size. A coupling is the size of eQVzz/h, for the isotope's tabulated quadrupole moment Q (Stone, IAEA, INDC(NDS)-0833, 2021). A site's number counts its element's sites in the structure's order.", "Spin–orbit coupling is left out, which can move the gradients at and beside Pt. In our tests it moved some heavy elements' by next to nothing, and Bi's in Bi₂Se₃ by over half.", "We haven't compared a gradient at Pt with measurement, so the known error doesn't cover it."], "caution": "Some of these results are doubtful; see the notes after them.", "structure": {"cell": {"a": 6.363, "b": 3.815, "c": 7.645, "beta": 107.76}, "sites": [["Mg", "2e", 0.1717, 0.25, 0.1725], ["Pt", "2e", 0.4945, 0.25, 0.7508], ["Al", "2e", 0.0843, 0.25, 0.6404], ["Al", "2e", 0.6493, 0.25, 0.4789], ["Al", "2e", 0.6661, 0.25, 0.0967]], "relaxed_in": "r²SCAN", "starting_structure": "a calculated one from the Alexandria database"}, "values": {"sites": {"Mg": {"Vzz_1e21_V_per_m2": 2.14, "asymmetry": 0.6, "isotope": "25Mg", "quadrupole_coupling_size_MHz": 10.3, "highest_NQR_line_MHz": 2.9}, "Pt": {"Vzz_1e21_V_per_m2": -15.8, "asymmetry": 0.25, "Vzz_axis": "at 79° to its shortest bond (to Al)"}, "Al1": {"Vzz_1e21_V_per_m2": -3.83, "asymmetry": 0.28, "isotope": "27Al", "quadrupole_coupling_size_MHz": 13.6, "highest_NQR_line_MHz": 4.01}, "Al2": {"Vzz_1e21_V_per_m2": -1.03, "asymmetry": 0.61, "isotope": "27Al", "quadrupole_coupling_size_MHz": 3.64, "highest_NQR_line_MHz": 1.03}, "Al3": {"Vzz_1e21_V_per_m2": -1.87, "asymmetry": 0.38, "isotope": "27Al", "quadrupole_coupling_size_MHz": 6.62, "highest_NQR_line_MHz": 1.93}}}, "ground_state": {"method": "r²SCAN", "program": "dft", "energy_above_hull_meV_per_atom": 66, "magnetic_order": "none"}, "notes_on_the_results": {"notes": ["By Löwdin's projections in the DFT code, Pt's d orbitals hold 9.11 electrons, and dxy + dx²−y² − (dxz + dyz)/2 − dz² is +0.05, with z along the axis of Vzz. These counts move charge from anions to cations, so they compare only between sites with like neighbours, and to about 0.03 electron. A positive imbalance makes Vzz more positive, but uneven p orbitals, which aren't counted, often outweigh it.", "The gradient at Pt is what is left of large parts that cancel.", "At Mg, Al1, Al2 and Al3, a coarser mesh of k-points may change the gradient by up to a quarter, or by 0.04 × 10²¹ V/m² where it is small."]}, "run_times": {"this_property": ["r²SCAN single point with electric field gradients (10 atoms, 2,178 k-points): 4.5 min on 4 vCPUs (Intel Xeon).", "r²SCAN single point with electric field gradients on a coarser k-mesh as a check (10 atoms, 1,056 k-points): 58 s on 4 vCPUs (Intel Xeon).", "r²SCAN single point (10 atoms, 540 k-points): 10 s on 16 vCPUs (AMD EPYC).", "Together these used 25 vCPU-minutes."]}}